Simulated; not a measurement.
{"formula": "Ca6NiSb2", "space_group": "P-62m", "property": "magnetic ground state among collinear orders", "method": {"name": "r²SCAN+rVV10", "program": "dft", "known_error": "On insulators without a U in our tests, it told rightly whether a magnet has a net moment or is an antiferromagnet in 124 of 135, missed measured ordered moments by 0.4 μB on average, and gave an order to 9 of 22 that really have none. Its competing phases and elements may have used any of our builds. Put on one zero, their energies agreed within 0.13 meV per atom in nine of ten, but about one magnetic run in fifty ended in another state."}, "notes": ["The moments are spins alone, and a site's is that within a sphere whose radius is about 0.4 of its atom's shortest bond.", "A label such as Ca1 counts that element's sites, in the structure's order.", "The values with spin–orbit coupling rest on a further run, with no atom moved and the spins started along c. All the others leave it out."], "caution": "Some of these results are doubtful; see the notes after them.", "values": {"magnetic_order": "antiferromagnetic", "kind_of_order_is_decided_in_this_method": true, "net_moment_μB_per_formula_unit": 0.0, "site_moments_μB": {"Ca1": [0.05, -0.05, 0.02, -0.02], "Ni": [0.33, -0.33]}, "with_spin_orbit": {"sizes_of_spin_moments_μB": {"Ni": 0.32}}, "without_it_on_the_same_k_points": {"sizes_of_spin_moments_μB": {"Ni": 0.32}}, "list_of_orders": [{"order": "the ground state's order (spins opposed in all of the Ni–Ni pairs at 4.46 Å and 2/3 at 8.26 Å)", "energy_meV_per_magnetic_atom": -6.5}, {"order": "spins opposed in none of the Ni–Ni pairs at 4.46 Å and 2/3 at 8.26 Å (0.2 μB on Ni)", "energy_meV_per_magnetic_atom": -1.1}, {"order": "parallel spins (0.2 μB on Ni)", "energy_meV_per_magnetic_atom": 0}, {"order": "spins opposed in half of the Ni–Ni pairs at 4.46 Å and none at 8.26 Å (0.2 μB on Ni)", "energy_meV_per_magnetic_atom": 13.2}]}, "structure": {"cell": {"a": 8.214, "c": 4.525}, "sites": [["Ca", "3f", 0.4063, 0, 0], ["Ca", "3g", 0.7574, 0, 0.5], ["Ni", "1a", 0, 0, 0], ["Sb", "2d", "1/3", "2/3", 0.5]], "relaxed_in": "r²SCAN+rVV10", "starting_structure": "a calculated one from the Alexandria database"}, "ground_state": {"method": "r²SCAN+rVV10", "program": "dft", "energy_above_hull_meV_per_atom": 72}, "notes_on_the_results": {"notes": ["By their coarse meshes of k-points, the list's energies can be several meV off.", "Spins are opposed in all of the Ni–Ni pairs at 4.52 Å. The spins form alternating (101) layers, 3.8 Å apart.", "This is the lowest state found from six collinear starts. The list's distances and energies, per Ni, are from rougher runs with fewer k-points, on the structure relaxed from parallel spins. With the two compared states relaxed and with the full k-points, this state lies 30 meV per Ni below parallel spins. The list leaves out the state without moments, which lies at +31.", "In its magnetic order, a distortion strains the crystal by up to 1.0% and shifts atoms by up to 0.06 Å, which is averaged out in the structure that is given.", "Calculated moments can open a gap as narrow as this crystal's in one that is really a metal, as r²SCAN's do in TaSe₂, though a real gap may also be wider."]}}